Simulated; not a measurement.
{"formula": "RhPd2Ga8", "space_group": "C2/m", "property": "orbital make-up of the electronic states", "method": {"name": "r²SCAN, with Löwdin's projections of the states", "program": "our DFT code", "known_error": "In our tests on 61 crystals, our DFT code and VASP agreed within 0.05 eV on a centre and 1 point on a share nine times in ten, but another choice of orbitals often changes a share by 10 to 60% of itself, and typically moves a centre by 0.1 eV, or by 0.3 for an early metal's d and 0.7 for a metal's p."}, "notes": ["Our DFT code projects the states on free atoms' orbitals, made orthogonal by Löwdin's method, and our own script averages over energy, so counts and shares are approximate.", "A shell's centre is the mean energy of the middle 80% of its filled states, over all its element's atoms, and its marks are the means around their 10% and 90% points. Its count includes its share of the bonds, so a formally empty shell has one too.", "Energies are from the Fermi level, and states are counted down to −12 eV, or −17 for Ga 4s and Ga 4p. A shell may have gaps between its marks, so its centre is a mean and needn't be a level. Weight in a distant band can pull a mark far out, and the centre too.", "Densities of states are of both spins, and are converged to about 5%, except beside narrow peaks and in dips. Those at the Fermi level are averaged over about 0.1 eV, so beside a steep edge they take in its tail.", "The rest of the states lies in shells that aren't named, such as most elements' outer s, or in no orbital, as between the atoms. Most metals' empty p shells aren't projected on, so their neighbours' counts and shares take in part of that weight."], "structure": {"cell": {"a": 17.293, "b": 4.012, "c": 5.277, "beta": 102.44}, "sites": [["Rh", "2a", 0, 0, 0], ["Pd", "4i", 0.3058, 0, 0.3751], ["Ga", "4i", 0.1128, 0, 0.7794], ["Ga", "4i", 0.136, 0, 0.307], ["Ga", "4i", 0.2842, 0, 0.8693], ["Ga", "4i", 0.4798, 0, 0.7107]], "relaxed_in": "r²SCAN", "starting_structure": "a calculated one from the Alexandria database"}, "values": {"filled_shells": {"Rh 4d": {"electrons_per_atom": 8.4, "centre_eV": -3.12, "lower_mark_eV": -5.2, "upper_mark_eV": -1.5}, "Pd 4d": {"electrons_per_atom": 9.2, "centre_eV": -3.8, "lower_mark_eV": -5.6, "upper_mark_eV": -2.2}, "Ga 4s": {"electrons_per_atom": 1.1, "centre_eV": -6.55, "lower_mark_eV": -10.1, "upper_mark_eV": -1.8}, "Ga 4p": {"electrons_per_atom": 2.0, "centre_eV": -4.16, "lower_mark_eV": -8.9, "upper_mark_eV": -0.8}}, "states_at_the_fermi_level_per_eV_per_atom": 0.32, "mean_states_per_eV_per_atom_in_ranges_from_the_fermi_level": {"−1.5 to 0 eV": 0.35, "−0.3 to 0 eV": 0.31, "0 to 0.3 eV": 0.27, "0 to 1.5 eV": 0.3}, "shares_at_the_fermi_level_percent": {"Ga 4p": 58, "Ga 4s": 16, "Pd 4d": 12, "Rh 4d": 10, "the rest": 4}, "states_at_the_fermi_level_per_eV_per_atom_of_its_element": {"Rh 4d": 0.33, "Pd 4d": 0.22, "Ga 4s": 0.068, "Ga 4p": 0.26}}, "ground_state": {"method": "r²SCAN", "program": "our DFT code", "energy_above_hull_meV_per_atom": 60, "magnetic_order": "none"}, "notes_on_the_results": {"notes": ["Within 1.5 eV of the Fermi level the density of states, per eV and atom and averaged over about 0.1 eV, is highest (0.43) at −1.35 eV. Within 1.5 eV of the Fermi level it is lowest (0.21) at +0.45 eV."]}, "run_times": {"this_property": ["Our DFT code, r²SCAN single point with density of states (11 atoms, 567 k-points, 3,757-point k-mesh for the density of states): 55 s on 16 vCPUs (AMD EPYC)."]}}